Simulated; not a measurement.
{"formula": "C24H18Cl2N2PdS2", "space_group": "P-1", "property": "orbital make-up of the electronic states", "method": {"name": "r²SCAN+rVV10, with Löwdin's projections of the states", "program": "our DFT code", "known_error": "In our tests on 61 crystals, our DFT code and VASP agreed within 0.05 eV on a centre and 1 point on a share nine times in ten, but another choice of orbitals often changes a share by 10 to 60% of itself, and typically moves a centre by 0.1 eV, or by 0.3 for an early metal's d and 0.7 for a metal's p."}, "notes": ["Our DFT code projects the states on free atoms' orbitals, made orthogonal by Löwdin's method, and our own script averages over energy, so counts and shares are approximate.", "A shell's centre is the mean energy of the middle 80% of its filled states, over all its element's atoms, and its marks are the means around their 10% and 90% points. Its count includes its share of the bonds, so a formally empty shell has one too.", "Energies are from the valence-band top, and states are counted down to −12 eV. A shell may have gaps between its marks, so its centre is a mean and needn't be a level. Weight in a distant band can pull a mark far out, and the centre too.", "The shares of the highest filled and the lowest empty state are means over any states that are degenerate with them. Those within 0.3 eV can differ, since a flatter band nearby can outweigh that state.", "The rest of the states lies in shells that aren't named, such as most elements' outer s, or in no orbital, as between the atoms. Most metals' empty p shells aren't projected on, so their neighbours' counts and shares take in part of that weight."], "caution": "Some of these results are doubtful; see the notes after them.", "values": {"filled_shells": {"N 2p": {"electrons_per_atom": 3.7, "centre_eV": -6.72, "lower_mark_eV": -11.4, "upper_mark_eV": -1.0}, "H 1s": {"electrons_per_atom": 0.7, "centre_eV": -6.61, "lower_mark_eV": -10.6, "upper_mark_eV": -4.1}, "Pd 4d": {"electrons_per_atom": 9.0, "centre_eV": -2.37, "lower_mark_eV": -5.0, "upper_mark_eV": -1.0}, "C 2p": {"electrons_per_atom": 2.8, "centre_eV": -5.52, "lower_mark_eV": -10.3, "upper_mark_eV": -1.7}, "S 3p": {"electrons_per_atom": 3.7, "centre_eV": -5.08, "lower_mark_eV": -8.4, "upper_mark_eV": -1.7}, "Cl 3p": {"electrons_per_atom": 5.6, "centre_eV": -2.69, "lower_mark_eV": -4.7, "upper_mark_eV": -1.1}}, "shares_within_0.3_eV_of_the_valence_band_top_percent": {"C 2p": 60, "N 2p": 25, "S 3p": 12, "the rest": 3}, "shares_within_0.3_eV_of_the_conduction_band_bottom_percent": {"Pd 4d": 32, "S 3p": 20, "C 2p": 20, "Cl 3p": 18, "N 2p": 4, "the rest": 6}, "shares_of_the_highest_filled_state_percent": {"C 2p": 57, "N 2p": 29, "S 3p": 11, "the rest": 2}, "shares_of_the_lowest_empty_state_percent": {"Pd 4d": 33, "S 3p": 20, "C 2p": 19, "Cl 3p": 18, "N 2p": 3, "the rest": 7}}, "structure": {"cell": {"a": 7.416, "b": 8.875, "c": 8.757, "alpha": 70.45, "beta": 80.53, "gamma": 87.2}, "sites": [["N", "2i", 0.1652, 0.5934, 0.883], ["H", "2i", 0.1308, 0.4875, 0.8734], ["H", "2i", 0.0944, 0.5874, 0.6018], ["H", "2i", 0.1311, 0.8117, 0.3412], ["H", "2i", 0.2221, 0.3259, 0.1115], ["H", "2i", 0.2508, 0.0743, 0.3251], ["H", "2i", 0.3205, 0.1115, 0.5797], ["H", "2i", 0.3907, 0.2971, 0.3419], ["H", "2i", 0.4819, 0.8031, 0.1711], ["H", "2i", 0.4717, 0.4646, 0.6323], ["Pd", "1a", 0, 0, 0], ["C", "2i", 0.1441, 0.7027, 0.5957], ["C", "2i", 0.1672, 0.8289, 0.4492], ["C", "2i", 0.1849, 0.7215, 0.739], ["C", "2i", 0.2337, 0.9762, 0.4405], ["C", "2i", 0.2473, 0.8717, 0.7297], ["C", "2i", 0.2535, 0.5803, 0.0135], ["C", "2i", 0.2733, 0.9974, 0.5811], ["C", "2i", 0.2765, 0.4297, 0.128], ["C", "2i", 0.3249, 0.7144, 0.0342], ["C", "2i", 0.3711, 0.4148, 0.256], ["C", "2i", 0.4235, 0.698, 0.1608], ["C", "2i", 0.4476, 0.548, 0.2718], ["S", "2i", 0.2847, 0.9089, 0.9077], ["Cl", "2i", 0.1094, 0.2506, 0.8231]], "relaxed_in": "r²SCAN+rVV10", "starting_structure": "a measured one from the Crystallography Open Database"}, "ground_state": {"method": "r²SCAN+rVV10", "program": "our DFT code", "energy_above_hull_meV_per_atom": 216, "magnetic_order": "none"}, "notes_on_the_results": {"notes": ["What a shell has below the lowest energy that is counted, as in the 2s bands of N, O and F, is left out, so its count can be short. That limit may run through a band here, so the marks and centres of N 2p, H 1s and C 2p may depend on it.", "The remaining notes are on the crystal's structure and ground state.", "In our tests on crystals of molecules, so narrow a gap in r²SCAN+rVV10 was typically 25 to 40% narrower than HSE06's."]}, "run_times": {"this_property": ["Our DFT code, r²SCAN+rVV10 single point with density of states (49 atoms, 36 k-points, 392-point k-mesh for the density of states): 75 s on 16 vCPUs (AMD EPYC)."]}}